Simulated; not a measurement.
{"formula": "Al2O3", "space_group": "Cmcm", "property": "elastic stiffness", "method": {"name": "r²SCAN, from the stresses under strains of about 1% with the atoms relaxed, at 0 K", "program": "dft", "known_error": "In our tests of r²SCAN on semiconductors and insulators without moments, the bulk modulus was typically 6% from the measured one (167 crystals), and the shear modulus 4%, mostly too high (57)."}, "notes": ["The constants are the independent ones, in Voigt's notation, with x along a and y in the plane of a and b.", "The remaining notes are on the crystal's structure and ground state.", "The gap in r²SCAN is typically 20 to 30% too narrow, by our tests."], "caution": "Some of these results are doubtful; see the notes after them.", "values": {"bulk_modulus_GPa": null, "shear_modulus_GPa": null, "young_modulus_GPa": null, "poisson_ratio": null, "elastically_stable": false, "elastic_constants_GPa": {"C11": 699, "C12": 58.7, "C13": 128, "C22": 511, "C23": 98.7, "C33": 279, "C44": 59.3, "C55": -56.1, "C66": -53.4}, "density_g_per_cm3": 4.14}, "measured": ["Measured on Al2O3 (alumina): density 3.9 g/cm³.", "Measured on Al2O3 (phase not stated): density 3.98 g/cm³.", "Measured on Al2O3 (corundum, R-3c): density 4 g/cm³ (298 K)."], "structure": {"cell": {"a": 2.648, "b": 8.848, "c": 6.977}, "sites": [["Al", "4a", 0, 0, 0], ["Al", "4c", 0, 0.2456, 0.25], ["O", "4c", 0, 0.893, 0.25], ["O", "8f", 0, 0.3656, 0.5782]], "relaxed_in": "r²SCAN", "starting_structure": "a calculated one from the Open Quantum Materials Database"}, "ground_state": {"method": "r²SCAN", "program": "dft", "energy_above_hull_meV_per_atom": 294, "magnetic_order": "none"}, "notes_on_the_results": {"notes": ["The crystal is mechanically unstable, and has no moduli: the strain ε₅ lowers its energy.", "The remaining notes are on the crystal's structure and ground state.", "The crystal lies 294 meV per atom above another structure of this formula, a measured one (COD 2300448) in space group R-3c."]}, "run_times": {"this_property": ["r²SCAN relaxation in a fixed cell for the elastic constants, 6 runs (10 atoms, 288 k-points): from 8 s (4 steps) to 14 s (5 steps) on 16 vCPUs (AMD EPYC), summing to 62 s.", "r²SCAN relaxation in a fixed cell for the elastic constants (10 atoms, 288 k-points, 1 step): 11 s on 4 vCPUs (AMD EPYC).", "Together these used 17 vCPU-minutes."]}}